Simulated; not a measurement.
{"film": "Mo", "face": "Mo(111)", "precursor": "Mo(CO)6", "co_reactants": ["NH3"], "about": "A calculated cycle of thermal atomic layer deposition (ALD), in growth on one face of the film itself, so it says nothing of nucleation on another material. Its values are calculated, and use a measurement only where they say so. The precursor and the process may never have been tried, and volatility wasn't calculated. * marks an adsorbed species, (g) a gas and (s) a solid. Formulas show which atoms are joined, and no multiple bonds.", "caveat": "In rev-vdW-DF2's tests of this slab with Cl, CO and an adatom, a finer k-mesh than the energies' moved an energy of adsorption by up to 0.03 eV (1.5%), a wider cell (where the site was the same) by 0.010 eV (0.6%), and more held layers by 0.06 eV (3.7%), where the percentages are of those energies' mean size.", "series": ["Thermal ALD on Mo(111) with NH3, in which the metal's precursor changes", "Thermal ALD on Mo(111) from Mo(CO)6, in which the co-reactant changes", "Thermal ALD from Mo(CO)6 and NH3, in which the film or its face changes"], "conditions": "Mo(CO)6 at 10 Pa for 2 s, then NH3 at 100 Pa for 10 s, each followed by 5 s in vacuum.", "method": {"slab": "The slab was cut from the crystal at rev-vdW-DF2's lattice (a = 3.149 Å), and is 9.7 Å thick, with its lowest 50% of atoms held. In rev-vdW-DF2 its surface energy is 8% above that of the lowest face that was tried, (110).", "dft": "Plane-wave PAW DFT in our DFT code. Each adsorbed fragment and each step was calculated alone on a slab about 11 to 14 Å wide. Learned potentials proposed poses and paths, and rev-vdW-DF2 gave the structures and the adsorbates' harmonic vibrations. r²SCAN+rVV10, optB88-vdW and RPBE are single points on those. optB88-vdW is close kin to rev-vdW-DF2, so their agreement shows little. RPBE has no dispersion, and can leave a molecule unbound on those structures, which acts as a false barrier to its landing, so its kinetics means little for bulky precursors.", "network": "The steps were listed by rule: the loss of each ligand, the scissions of small fragments, chosen transfers of H and of ligands, and the ways to volatile products. A step outside that list may be faster. A metal complex or silane that any of our cycles doses is taken only in the pose in which it lands, even where a step makes it on the face. Some have a form that is lower by 0.2 to about 2 eV, so such a step can be far too slow. No step here joins C* to C2*, which can matter. ", "rates": "Harmonic transition-state theory, on the adsorbates' own modes less a saddle's lowest, with those under 50 cm⁻¹ raised to that, and ideal gases with their full entropy. There's no tunnelling, and equivalent paths count once. Diffusion and a molecule's landing in its adsorbed state are assumed to have no barrier. An atom joins or leaves a solid, with no barrier, as a bare adatom. On a flat face a lone one usually lies well above the solid, so the last ligand may leave more easily at a real step or island. A metal atom can also do so with one of the face's O, as at a kink, and in a further run with one halogen. Either can give etching, which may or may not be real. Where DFT's layers of a compound film's own elements, or of Al or Zn, gather into islands, atoms also pass straight between those and the solids, which can speed etching as well as growth, though a step's values are a lone adatom's. Other atoms first have to leave theirs.", "simulation": "Our own mean-field rate equations, with 15 sites a nm² and nothing fitted to measurements, ran from the clean face for up to 100 cycles. Residues can go on building up for thousands, so even a growth that isn't marked as still changing may later fall, or stop. By-products never return, one with a metal, Si or B but no C or H leaves no faster than its vapour pressure in that functional allows (where it isn't also a reactant, and the calculated solids and 100 Pa of O2 can make it up; RPBE's is often many powers of ten above the others', and can give false etching), and the face keeps its structure. In a cycle, residues stay on top and block the face, and a solid that their chemical potentials favour is only noted. The precursor was also run by itself, on the steps that all its cycles on this face share, and once more with its metal's carbides, nitrides, oxides and phosphides free to grow and one atomic layer of the film within reach. Any carbon of its own can also become graphite, with no barrier, in a third such run, and in no other. In those three its own O, and its N except on a nitride, are crowded as its other fragments are. No other solid has a surface of its own, so the model can miss the growth of an oxide that ends a real window. The cycles ended sooner only where they repeated exactly, or were very slow to integrate. Any others are marked as still changing if their deposit varied by over 5% plus 0.005 atoms a nm² in the last 30, unless they swing. A swing's mean can depend on the time steps. Bare foreign adatoms that are under 1e-20 a site name no solid, unless the face also holds islands of them, or bare carbon chains.", "crowding": "A fragment's binding weakens as in DFT's layers of it, or of one with the same two or more atoms other than H, and steeply beyond the densest, which a small cell can make too sharp for a large ligand. Any other, and NH3, is raised by the layer's spreading pressure times its van der Waals footprint, and if it's volatile by at most its binding. Any attraction in DFT's layers is left out, unless single atoms gather into islands. A gas with a calculated vapour pressure counts as volatile above 1e-4 Pa, a sharp switch that can itself start or stop the growth. Only this cycle's own layers lend their curves, so another cycle on this face may crowd the same fragment differently. A molecule that may lie on top of the layer takes almost no room, so one that evaporates slowly can pile up past a layer. A metal complex's saddle is raised as its reactants are, and any other by the mean of its two sides. There are no hydrogen bonds between unlike species, so NH3 and H2O are hindered too much. In 5678 of our rev-vdW-DF2 calculations of a fragment or a saddle in a layer of another, made after this rule was chosen, the mean rise was 0.52 eV, and 0.80 eV by this rule, whose mean error was 0.50 eV (77% of the rises' mean size). 40% of those layers were of O, CO, Cl or F, and 75% on pure metals. A full layer can jam, since a step's products need their whole size in it, which can give a false lack of growth. Growth can be very sensitive to those sizes: making one residue 7% smaller cut one cycle's a hundredfold, and giving fragments that differ only in H their own sizes, in place of one, moved some onsets by over 200 K, in several functionals alike. The model also assumes that H crowds only H, that bare metal atoms crowd only each other, that a co-reactant's own O, N, halogen, Si, B, Al or Zn species crowd only each other (but for O beside a halide or oxide precursor), and that all the rest crowd each other. In DFT's layers those groups do crowd each other. The assumption stands in for a real layer's defects and for reactions on top of it, so the groups' amounts can add up to more than a real face holds. One further run has a single group."}, "checks_against_measurements": ["This model missed our pass mark against published processes (70% of each outcome right, and temperatures within 50 K, better than guessing their median and 75% in order). So did an earlier version, whose cases guided its changes. It ran at its own doses, on flat faces, and is fitted to no case, but wasn't built blind to any. Growth counted, self-limited or not, at any temperature that the paper tried, unless one foreign solid stayed favoured. The figures are rev-vdW-DF2's. Its new cases are too few for a pass. Of 6 processes that grew the metal, it grew it in 3, but all of those are just old cases with one more dose. In 6 that grew an oxide or a nitride, it grew no metal, but nothing else either. For 7 precursors, its temperatures of decomposition were a mean 219 K from the published ones (42% of the absolute temperature; +162 K with its sign), or 120 K (23%; +40 K) if their carbon can become graphite, against 85 K for guessing their median. Many of the published ones are only upper bounds, and one is disputed. On the old cases, which are no test of the changes, it grew the metal in 19 of the 24 that did (RPBE in 4, and rev-vdW-DF2 in 2 if every adsorbate crowds every other), and wrongly in 3 of the 11 that didn't. It was off by 78 K (16%; +58 K) in 18 lowest reported temperatures of growth, against 47 K for guessing, and by 267 K (50%; +255 K) in 8 of decomposition, or 126 K (24%; +37 K) with graphite, against 86 K. Temperatures outside 50 to 650 °C count as those ends, and without graphite 9 of the 15 precursors didn't decompose below 650 °C. Most of the processes that grew the metal burn the ligands of Ru, Rh or Ir, and none confirms the model's growth from a chloride, or of a silicide or an aluminide.", "The model also missed our pass mark on published processes for Co, Cu, Ni, Pt, W and four nitrides, with no silicide or aluminide among them. They were listed beforehand, but the model was then changed after runs on closely related cycles, and a few weren't calculated. In rev-vdW-DF2 it grew the metal in 13 of 15 that did (7 if every adsorbate crowds every other, and 4 in RPBE), though two of those were only a Cu precursor's own decomposition. The count stayed at 13 until more of nitrogen's steps were added, which made it 14, but that came after these results had been seen, so the gain is no test. It grew the metal in just 2 of 12 more that had been set aside as poorer tests. It grew a conducting nitride in 2 of 10 that did, and only from 450 °C. Of 28 that gave an oxide, another nitride or nothing, it wrongly grew the conductor in 11 (4 with that crowding), and nothing in 14. With O₂ or O₃ as the only co-reactant, all 12 processes of Co, Cu, Ni and W really gave oxides, but it gave the metal in 7. It was off by a mean 122 K (23% of the absolute temperature; +89 K with its sign) in 11 lowest reported temperatures of growth, most of all on the nitrides, against 79 K for guessing their median. In 11 temperatures of decomposition, many only bounds and none on Cu or Ni, it was off by 264 K (51%; +264 K), or 135 K (26%; +84 K) with graphite, against 66 K. Those figures count as 650 °C the 2 that didn't grow below that, and the 7 that didn't decompose (1 with graphite).", "Against the tabulated enthalpies of 26 whole reactions of 12 precursors (halides, carbonyls and RuO₄), for each molecule of precursor, the mean absolute error was 1.57 eV (47% of the mean size) in rev-vdW-DF2, 1.59 (47%) in r²SCAN+rVV10, 1.94 (57%) in optB88-vdW and 1.76 (52%) in RPBE. Every one was too far uphill in every method, so the methods' spread doesn't show this error. VASP repeated three of them in all but RPBE, and was a further 0.05 to 0.36 eV uphill (2% to 13% of the error). In rev-vdW-DF2, 93 differences between them of over 0.3 eV (5.1 on average) were 15% off, and 95% had the right sign. So rev-vdW-DF2 missed our pass mark (0.5 eV and 15%). For 3 that burn two precursors' ligands, the mean absolute error was 5.53 eV (8.9% of the mean size) in rev-vdW-DF2, 4.46 (7.1%) in r²SCAN+rVV10, 5.67 (9.1%) in optB88-vdW and 4.88 (7.8%) in RPBE. So rev-vdW-DF2 missed our pass mark (the same).", "Against 15 barriers of small molecules on Ru, Rh, Ir and NiAl, derived from measurements (three are those of functionals that match molecular beams, one of them RPBE), the mean absolute error was 0.41 eV (46% of the mean size) in rev-vdW-DF2, 0.50 (55%) in r²SCAN+rVV10, 0.35 (39%) in optB88-vdW and 0.16 (18%) in RPBE. On average rev-vdW-DF2 put the 7 from the gas 0.56 eV (77%) too low, the 5 splittings on the surface 0.29 eV (31%) too low and the 3 recombinations 0.28 eV (22%) too high. In rev-vdW-DF2, 29 differences between them of over 0.2 eV (0.87 on average) were 58% off, and 86% had the right sign. So rev-vdW-DF2 missed our pass mark (0.2 eV and 25%, with differences under 50% off and 85% right in sign). RPBE met it. Trends between faces are barely tested. No measured case had a halogen, a precursor or a large ligand, or was on Mo or a silicide.", "Against 9 binding energies of H, O and small molecules on Ru, Rh and Ir, derived from measurements, the mean absolute error was 0.33 eV (29% of the mean size) in rev-vdW-DF2, 0.49 (43%) in r²SCAN+rVV10, 0.33 (29%) in optB88-vdW and 0.29 (25%) in RPBE. In rev-vdW-DF2, all of them were too strong. RPBE's error is mostly that of NH₃ and two alkanes, which it binds too weakly or not at all. In rev-vdW-DF2, 7 differences between them of over 0.2 eV (0.61 on average) were 25% off, and 100% had the right sign. So rev-vdW-DF2 missed our pass mark (0.2 eV and 25%, with differences under 50% off and 85% right in sign). Trends between faces are barely tested. No measured case had a halogen, a precursor or a large ligand, or was on Mo or a compound."], "this_network": {"fragments": 52, "steps": {"with a saddle": 83, "dropped, since a fragment of theirs falls apart by itself": 1}, "layers": 16}, "how_steps_are_given": "Each functional's list is the reaction energy and the barrier (electronic, in eV), and log10 of the rate constant per second at 200, 300 and 400 °C. All are for the bare face, and count from reactants that lie apart, so crowding changes them. A rate is the constant times each reactant's coverage, and a landing's is for one site at its dose's pressure. The bonds and the prefactor are rev-vdW-DF2's, and the prefactor goes with the electronic barrier at 300 °C. The lists of fastest steps rank only scissions, chosen transfers and desorption, and not additions or most other reverse steps, which may be faster.", "cycle": {"simulation": "rev-vdW-DF2's at 125 °C", "outcome": "unlimited growth, with solid MoN favoured; the precursor by itself deposits more if its residues can form Mo2C", "its last cycle's balance for each Mo atom, to two figures, without traces but with side reactions, which an endless supply of gas can make huge": "Mo(CO)6(g) + 0.24 NH3(g) → Mo(s) + 6 CO(g) + 0.36 H2(g) + 0.12 N2(g)", "route": "One closed route along that cycle's net flows, for one unit of Mo. Others run beside it, so its net reaction needn't be the balance. On balance this route takes up no NH3.", "net": {"reaction": "Mo(CO)6(g) → Mo(s) + 6 CO(g)", "electronic energy, and free energy at 200, 300 and 400 °C with each gas at 1 bar, in eV": {"rev-vdW-DF2": [5.08, 1.32, 0.61, -0.1], "r²SCAN+rVV10": [5.26, 1.5, 0.79, 0.09], "optB88-vdW": [5.06, 1.31, 0.59, -0.11], "RPBE": [4.55, 0.79, 0.07, -0.63]}, "agreement": "The functionals agree on the sign at 300 °C, where they differ by up to 0.72 eV, or 140% of its mean size.", "by_other_methods": {"about": "Enthalpy at 298 K, partly from measurement. The gases and the solid's free atoms are in each method, in Gaussians, with rev-vdW-DF2's vibrations. The atoms condense by their elements' measured enthalpies of sublimation (CRC Handbook, 2000), and a compound forms from its elements in rev-vdW-DF2. It has no spin–orbit coupling, whose lowering of a heavy atom would put deposition further downhill. No rate or simulation uses it. Against the tabulated enthalpies of 12 reductions of gaseous halides and oxides by H₂, the mean absolute error was 0.46 eV (20% of the mean size) in ωB97M-V, 0.55 (23%) in ωB97M(2) and 0.35 (15%) in CCSD(T). So ωB97M-V missed our pass mark (0.5 eV and 15%). On the 26 reactions by which the slabs' methods were checked, the mean absolute error was 0.72 eV (21% of the mean size) in ωB97M-V, 0.85 (25%) in ωB97M(2) and 0.32 (9.4%) in CCSD(T). On the 3 that burn ligands, the mean absolute error was 1.68 eV (2.7% of the mean size) in ωB97M-V, 1.68 (2.7%) in ωB97M(2) and 0.32 (2.1%) in CCSD(T) (on the 1 that gave a value). No scored case had Rh or Ir.", "enthalpy_at_25_°C_eV": {"CCSD(T)": 2.57, "ωB97M-V": 2.15, "ωB97M(2)": 3.05}}}, "doses": [{"dose": "Mo(CO)6", "sum": "Mo(CO)6(g) → Mo(s) + 6 CO(g)", "steps": [{"step": "Mo(CO)6(g) → Mo(CO)6*", "rev-vdW-DF2": [-4.41, 0.0, 3.7, 3.7, 3.6], "r²SCAN+rVV10": [-5.01, 0.0, 3.7, 3.7, 3.6], "optB88-vdW": [-4.12, 0.0, 3.7, 3.7, 3.6], "RPBE": [-1.82, 0.0, 3.7, 3.7, 3.6]}, {"step": "Mo(CO)6* → Mo(CO)5* + CO*", "rev-vdW-DF2": [-1.07, 0.09, 11.8, 11.9, 12.0], "r²SCAN+rVV10": [-1.22, 0.09, 11.7, 11.9, 12.0], "optB88-vdW": [-0.95, 0.06, 12.0, 12.2, 12.2], "RPBE": [-0.67, 0.01, 12.6, 12.6, 12.7], "bonds_at_the_saddle": "Mo–C 2.49 Å", "log10_prefactor": 12.7}, {"step": "Mo(CO)5* → Mo(CO)4* + CO*", "rev-vdW-DF2": [-0.93, 0.13, 11.1, 11.4, 11.6], "r²SCAN+rVV10": [-1.0, 0.17, 10.6, 11.0, 11.3], "optB88-vdW": [-0.92, 0.07, 11.7, 11.9, 12.0], "RPBE": [-1.14, 0.0, 13.0, 13.1, 13.1], "bonds_at_the_saddle": "Mo–C 2.75 Å", "log10_prefactor": 12.5}, {"step": "Mo(CO)4* → Mo(CO)3* + CO*", "rev-vdW-DF2": [-0.21, 0.06, 12.3, 12.4, 12.5], "r²SCAN+rVV10": [-0.11, 0.07, 12.2, 12.4, 12.5], "optB88-vdW": [-0.22, 0.05, 12.4, 12.5, 12.6], "RPBE": [-0.68, 0.01, 12.9, 12.9, 12.9], "bonds_at_the_saddle": "Mo–C 2.78 Å", "log10_prefactor": 13.0}, {"step": "Mo(CO)3* → Mo(CO)2* + CO*", "rev-vdW-DF2": [-0.11, 0.19, 9.7, 9.8, 10.0], "r²SCAN+rVV10": [-0.17, 0.01, 11.6, 11.5, 11.4], "optB88-vdW": [0.08, 0.32, 8.3, 8.7, 9.0], "RPBE": [0.66, 0.96, 1.4, 3.0, 4.2], "bonds_at_the_saddle": "Mo–C 2.60 Å", "log10_prefactor": 11.5}, {"step": "Mo(CO)2* → Mo(CO)* + CO*", "rev-vdW-DF2": [0.11, 0.39, 9.4, 10.2, 10.7], "r²SCAN+rVV10": [0.08, 0.34, 9.9, 10.6, 11.0], "optB88-vdW": [0.12, 0.36, 9.8, 10.4, 10.9], "RPBE": [0.05, 0.28, 10.5, 11.1, 11.5], "bonds_at_the_saddle": "Mo–C 3.41 Å", "log10_prefactor": 13.6}, {"step": "Mo(CO)* → Mo* + CO*", "rev-vdW-DF2": [-0.26, 0.13, 11.1, 11.3, 11.5], "r²SCAN+rVV10": [-0.15, 0.2, 10.3, 10.7, 11.0], "optB88-vdW": [-0.23, 0.13, 11.1, 11.3, 11.5], "RPBE": [-0.24, 0.17, 10.7, 11.0, 11.2], "bonds_at_the_saddle": "Mo–C 2.43 Å", "log10_prefactor": 12.5}, {"step": "CO* → CO(g)", "times": "6", "rev-vdW-DF2": [2.03, 2.03, -5.0, -1.3, 1.3], "r²SCAN+rVV10": [2.18, 2.18, -6.6, -2.6, 0.1], "optB88-vdW": [1.92, 1.92, -3.8, -0.3, 2.1], "RPBE": [1.42, 1.42, 1.5, 4.0, 5.8], "log10_prefactor": 16.6}, {"step": "Mo* → Mo(s)", "reaction_energy_eV": {"rev-vdW-DF2": -0.21, "r²SCAN+rVV10": -0.24, "optB88-vdW": -0.19, "RPBE": -0.17}}]}]}, "competing_reactions": {"fastest_steps_of_each_reactant_and_ligand": {"Mo(CO)6*": [{"step": "Mo(CO)6* → Mo(CO)5* + CO*", "values": "as above"}, {"step": "Mo(CO)6* → Mo(CO)6(g)", "rev-vdW-DF2": [4.41, 4.41, -27.4, -19.1, -13.3], "r²SCAN+rVV10": [5.01, 5.01, -33.8, -24.4, -17.8], "optB88-vdW": [4.12, 4.12, -24.3, -16.6, -11.2], "RPBE": [1.82, 1.82, 0.2, 3.7, 6.1], "log10_prefactor": 19.7}], "NH3*": [{"step": "NH3* + O* → NH2* + OH*", "rev-vdW-DF2": [-0.07, 0.3, 10.2, 10.5, 10.7], "r²SCAN+rVV10": [-0.16, 0.3, 10.2, 10.5, 10.7], "optB88-vdW": [-0.1, 0.27, 10.5, 10.8, 10.9], "RPBE": [-0.15, 0.17, 11.6, 11.6, 11.7], "bonds_at_the_saddle": "N–H 1.42 Å, H–O 1.13 Å", "log10_prefactor": 13.1}, {"step": "NH3* + N* → NH2* + NH*", "rev-vdW-DF2": [-0.32, 0.49, 8.3, 8.9, 9.4], "r²SCAN+rVV10": [-0.39, 0.53, 7.9, 8.6, 9.1], "optB88-vdW": [-0.33, 0.5, 8.2, 8.8, 9.3], "RPBE": [-0.14, 0.64, 6.7, 7.6, 8.2], "bonds_at_the_saddle": "N–H 1.21 Å, N–H 1.47 Å", "log10_prefactor": 13.2}, {"step": "NH3* + NH* → 2 NH2*", "rev-vdW-DF2": [-0.41, 0.51, 8.0, 8.7, 9.2], "r²SCAN+rVV10": [-0.53, 0.51, 8.0, 8.7, 9.2], "optB88-vdW": [-0.48, 0.45, 8.6, 9.2, 9.6], "RPBE": [-0.51, 0.36, 9.6, 10.0, 10.3], "bonds_at_the_saddle": "N–H 1.33 Å, N–H 1.28 Å", "log10_prefactor": 13.2}, {"step": "NH3* → NH2* + H*", "rev-vdW-DF2": [-0.69, 0.8, 5.3, 6.5, 7.3], "r²SCAN+rVV10": [-0.8, 0.83, 4.9, 6.2, 7.1], "optB88-vdW": [-0.7, 0.84, 4.9, 6.2, 7.0], "RPBE": [-0.55, 0.96, 3.6, 5.0, 6.1], "bonds_at_the_saddle": "N–H 1.39 Å", "log10_prefactor": 13.5}, {"step": "NH3* → NH3(g)", "rev-vdW-DF2": [1.09, 1.09, 4.3, 6.1, 7.3], "r²SCAN+rVV10": [1.2, 1.2, 3.1, 5.1, 6.5], "optB88-vdW": [1.09, 1.09, 4.3, 6.1, 7.3], "RPBE": [0.68, 0.68, 8.6, 9.7, 10.4], "log10_prefactor": 15.7}], "CO*": [{"step": "CO* → C* + O*", "rev-vdW-DF2": [-0.9, 0.64, 6.4, 7.5, 8.3], "r²SCAN+rVV10": [-0.99, 0.66, 6.3, 7.4, 8.2], "optB88-vdW": [-0.9, 0.64, 6.4, 7.5, 8.3], "RPBE": [-0.62, 0.81, 4.6, 6.0, 7.0], "bonds_at_the_saddle": "C–O 1.76 Å", "log10_prefactor": 13.2}, {"step": "CO* → CO(g)", "values": "as above"}]}, "the_precursor_alone": {"about": "One dose and purge of the precursor on the clean face at 400 °C, in rev-vdW-DF2's simulation.", "gases_given_off_less_taken_up_per_nm2": {"CO(g)": 3200, "Mo(CO)6(g)": -540, "CO2(g)": 0.78}, "left_on_each_nm2": {"O*": 4.8, "C2*": 2.8, "Mo*": 0.97}, "one_of_its_routes": "Mo(CO)6(g) → Mo(s) + 6 CO(g)", "steps": [{"step": "Mo(CO)6(g) → Mo(CO)6*", "values": "as above"}, {"step": "Mo(CO)6* → Mo(CO)5* + CO*", "values": "as above"}, {"step": "Mo(CO)5* → Mo(CO)4* + CO*", "values": "as above"}, {"step": "Mo(CO)4* → Mo(CO)3* + CO*", "values": "as above"}, {"step": "Mo(CO)3* → Mo(CO)2* + CO*", "values": "as above"}, {"step": "Mo(CO)2* → Mo(CO)* + CO*", "values": "as above"}, {"step": "Mo(CO)* → Mo* + CO*", "values": "as above"}, {"step": "CO* → CO(g)", "times": "6", "values": "as above"}, {"step": "Mo* → Mo(s)", "values": "as above"}]}, "by_thermodynamics": {"about": "Each reactant's most favourable overall reaction by itself or with the film, whatever its rate, among the calculated solids and this network's gases, by rev-vdW-DF2's free energy at 300 °C.", "Mo(CO)6": {"reaction": "14 Mo(s) + Mo(CO)6(g) → 6 Mo2C(s) + 3 MoO2(s)", "electronic energy, and free energy at 200, 300 and 400 °C with each gas at 1 bar, in eV": {"rev-vdW-DF2": [-12.88, -11.18, -10.78, -10.4], "r²SCAN+rVV10": [-13.41, -11.72, -11.31, -10.93], "optB88-vdW": [-13.02, -11.33, -10.93, -10.54], "RPBE": [-7.84, -6.15, -5.75, -5.36]}, "agreement": "The functionals agree on the sign at 300 °C, where they differ by up to 5.56 eV, or 57% of its mean size."}, "NH3": {"reaction": "2 Mo(s) + NH3(g) → Mo2N(s) + 3/2 H2(g)", "electronic energy, and free energy at 200, 300 and 400 °C with each gas at 1 bar, in eV": {"rev-vdW-DF2": [-0.29, -0.78, -0.82, -0.86], "r²SCAN+rVV10": [-0.12, -0.61, -0.64, -0.69], "optB88-vdW": [-0.35, -0.84, -0.88, -0.92], "RPBE": [0.37, -0.12, -0.16, -0.2]}, "agreement": "The functionals agree on the sign at 300 °C, where they differ by up to 0.72 eV, or 115% of its mean size."}}, "decomposition_in_the_gas": {"method": "Single points in Gaussian bases in our DFT code, on PBE0-D3(BJ) structures, for the single steps that a search with the learned potential OrbMol-v2 found likeliest. Saddles have transition-state theory's rates, and bonds that break without one a ceiling, from rejoining at every collision. The rates are for 10 Pa of the vapour in 100 Pa of N2, and are forward ones alone, so less is lost where the products rejoin. Surfaces, chains and routes of several steps aren't counted, and can be far faster. Against 5 measured rates of silanes' and aluminium alkyls' eliminations at high pressure, the rates were off by a mean factor of 18.1 in ωB97M-V, 19.8 in PBE0-D3(BJ) and 86.0 in r²SCAN-D4. As free-energy barriers, in ωB97M-V, 8 differences between them of over 0.2 eV (0.68 on average) were 29% off, and 100% had the right sign. So ωB97M-V missed our pass mark (tenfold, with differences under 50% off and 85% right in sign). No transition metal's rate was checked, nor the slowing at low pressure. These rates aren't in the simulation.", "Mo(CO)6": {"fastest_at_400_°C": "Mo(CO)6 → Mo(CO)5 + CO", "log10 of a ceiling on the calculated channels' forward rate per second at 200, 300 and 400 °C": {"ωB97M-V": [1.6, 4.4, 5.6], "PBE0-D3(BJ)": [0.0, 3.2, 5.1], "r²SCAN-D4": [0.0, 3.2, 5.1], "ωB97M(2)": [0.3, 3.5, 5.2], "CCSD(T)": [1.2, 4.1, 5.5]}}, "NH3": {"fastest_at_400_°C": "NH3 → NH2 + H", "log10 of a ceiling on the calculated channels' forward rate per second at 200, 300 and 400 °C": {"ωB97M-V": [-38.2, -29.6, -23.6], "PBE0-D3(BJ)": [-36.8, -28.6, -22.7], "r²SCAN-D4": [-36.3, -28.1, -22.3], "ωB97M(2)": [-38.4, -29.8, -23.8], "CCSD(T)": [-37.9, -29.4, -23.5]}}}}, "simulated_growth": {"about": "Simulated every 25 °C. Growth is the metal's atoms a nm² in the last cycle, and counts from 0.15. It's unlimited, as in chemical vapour deposition, if it's over 30 or if a dose of the precursor by itself still deposits over a quarter as much after 200 to 1,900 s of it, on the shared steps, which lack any traps or routes that this cycle's add. That deposit may then still be changing, by tenfold or more. What one reactant deposits otherwise is named at about that share, and etching is a net loss of the metal. Such rates assume an endless supply of gas. Self-limited growth needn't be saturated, since the cycle may clear the residues that stop a reactant by itself. A window is where growth is self-limited, the metal's share of the deposit is within 9 at.% of the film's, the precursor doesn't go on depositing with its residues, and no foreign solid is named. One is named only if it's favoured at the end of every dose (in unlimited growth, of the precursor's), among the elements and the incomplete set of compounds, nearly all binary, that were calculated. The face also has to hold over one atom a nm² of each of its foreign elements, even if only in whole ligands, so a solid may be favoured within a window too. Of several, the one that gains most for each of its atoms is named, though another may be more stable. Wherever growth passed those tests as self-limited, up to five cycles were also run with the precursor's dose 100 times as long, and likewise with that of any co-reactant with Al or Zn. The precursor's part of a deposit is its metal, and that co-reactant's is all the rest. Unless that part was then under 4.5 atoms a nm², or under 7.5 times the usual growth, whole runs followed with the dose 10 and 100 times as long, and one that swings gives its mean. A rise from one length to the next is steep if each usual dose's length adds over 0.15 atoms a nm², and over a quarter of the usual growth. Growth doesn't count as self-limited where that part passes 45 atoms a nm² (80 for the precursor on a metal, with a co-reactant of Si or B, or with one of Al or Zn where the precursor alone deposits under 0.15) with or after a steep rise, even if it then levels off. Where the hundredfold dose gave under 45, but over 13.5 and over 22.5 times the usual growth, a dose 1,000 times as long was run too, which counts only if its own rise is steep. All those runs start from the clean face, which a longer dose can poison sooner, so a rise can be missed. The amounts are given up to 400 °C, and not for the further runs. All four functionals put every checked deposition from a halide, a carbonyl or RuO4 too far uphill, by about half of its enthalpy's mean size, so a lack of growth, or etching, may be false even where they agree.", "doubt": "The precursor's carbon has no sink in the model's main runs, so any that stays shuts the face, and limits the growth by assumption. A lack of deposition by the precursor alone, or a window's upper end, is therefore no sign that it's stable. In the other limit, if its carbon can also become graphite with no barrier, which may be too easy, the precursor alone first goes on depositing at 100 °C in rev-vdW-DF2. Only bare C atoms and chains become graphite, so any other fragments can jam the face, and delay that by over 100 K. In r²SCAN+rVV10 the equations couldn't be integrated at some temperatures up to 400 °C, which count as giving no growth. Growth counts as self-limited at 200 °C in optB88-vdW, though it's unlimited at a lower temperature. Only thresholds tell the two apart, so it may still rise in step with the dose. Near or below the simulated amounts of N*, DFT's layers rebuild the face or react, so their saturation is unsure, and a real face may go on reacting.", "rev-vdW-DF2": {"outcomes": {"50 to 75 °C": "no growth of Mo, with solid MoN favoured", "100 °C": "no growth of Mo, with solid MoN favoured; the precursor by itself deposits more if its residues can form Mo2C", "125 to 175 °C": "unlimited growth, with solid MoN favoured; the precursor by itself deposits more if its residues can form Mo2C", "200 to 650 °C": "unlimited growth, with solid MoC favoured; the precursor by itself deposits more if its residues can form Mo2C"}, "°C": [100, 150, 200, 250, 300, 350, 400], "Mo in a cycle": [0.14, 2.1, 58, 56, 73, 73, 99], "Mo from the precursor alone, with no sink for its carbon": [0.16, 2.2, 3.1, 27, 50, 29, 18], "the same if its residues can form solids": [0.72, 13, 310, 3900, 35000, 130000, 110000], "Mo from the precursor alone, if its residues can form solids, and its carbon graphite, with no barrier": [0.73, 14, 320, 4600, 42000, 130000, 110000], "still_changing_in_the_last_cycle": "200 to 500 °C", "earlier_cycles_that_did_grow_where_the_last_doesn't,_if_ten_or_more": {"75 °C": 20, "100 °C": 56}, "C left in broken ligands by its first dose": [3.2, 5.4, 5.5, 6.4, 6.5, 5.7, 5.6], "at_100_°C_where_the_cycles_give_no_growth": {"left_on_each_nm2": {"N*": 14, "O*": 5.1, "C2*": 3.1, "H*": 0.24}}}, "r²SCAN+rVV10": {"outcomes": {"50 to 75 °C": "no growth of Mo, with solid MoN favoured", "100 to 125 °C": "no growth of Mo, with solid MoN favoured; the precursor by itself deposits more if its residues can form Mo2C", "150 to 200 °C": "unlimited growth, with solid MoN favoured; the precursor by itself deposits more if its residues can form Mo2C", "225 to 350 °C": "unlimited growth, with solid MoC favoured; the precursor by itself deposits more if its residues can form Mo2C", "375 °C": "the equations couldn't be integrated", "400 to 475 °C": "unlimited growth, with solid C favoured; the precursor by itself deposits more if its residues can form Mo2C", "500 to 650 °C": "unlimited growth, with solid MoC favoured; the precursor by itself deposits more if its residues can form Mo2C"}, "°C": [100, 150, 200, 250, 300, 350, 400], "Mo in a cycle": [0.1, 0.51, 14, 34, 15, 24, 28], "Mo from the precursor alone, with no sink for its carbon": [0.1, 0.5, 4.0, 0.75, 6.4, 14, 13], "the same if its residues can form solids": [0.15, 5.0, 82, 1300, 3300, 66000, 120000], "Mo from the precursor alone, if its residues can form solids, and its carbon graphite, with no barrier": [0.15, 5.6, 91, 1500, 16000, 120000, 120000], "still_changing_in_the_last_cycle": "200 to 350 and 400 to 500 °C", "earlier_cycles_that_did_grow_where_the_last_doesn't,_if_ten_or_more": {"100 °C": 10, "125 °C": 17}, "C left in broken ligands by its first dose": [1.5, 5.5, 5.6, 6.8, 9.9, 11, 10], "at_125_°C_where_the_cycles_give_no_growth": {"left_on_each_nm2": {"N*": 14, "O*": 4.7, "C2*": 3.3, "H*": 2.2}, "most_limiting_step": "CO* → CO(g), in the dose and purge of Mo(CO)6. Its barrier on the bare face is 2.18 eV. Made ten times faster both ways, it raises the growth a few cycles later from 0.14 to 0.25, the most of 12 tried that pile up no residue. Over the last 20 of 200 more cycles the mean growth is 0.24 with that haste, and 0.13 without."}}, "optB88-vdW": {"outcomes": {"50 to 75 °C": "no growth of Mo, with solid MoN favoured", "100 °C": "no growth of Mo, with solid MoN favoured; the precursor by itself deposits more if its residues can form MoO2", "125 °C": "unlimited growth, with solid MoN favoured; the precursor by itself deposits more if its residues can form MoO2", "150 to 175 °C": "unlimited growth, with solid MoN favoured; the precursor by itself deposits more if its residues can form Mo2C", "225 to 300 °C": "unlimited growth, with solid MoC favoured; the precursor by itself deposits more if its residues can form Mo2C", "325 to 475 °C": "unlimited growth, with solid C favoured; the precursor by itself deposits more if its residues can form Mo2C", "500 to 625 °C": "unlimited growth, with solid MoC favoured; the precursor by itself deposits more if its residues can form Mo2C", "650 °C": "unlimited growth, with solid MoC favoured"}, "°C": [100, 150, 200, 250, 300, 350, 400], "Mo in a cycle": [0.14, 1.1, 18, 56, 200, 170, 240], "Mo from the precursor alone, with no sink for its carbon": [0.16, 1.1, 2.0, 41, 160, 100, 57], "the same if its residues can form solids": [0.42, 8.8, 190, 3000, 28000, 120000, 120000], "Mo from the precursor alone, if its residues can form solids, and its carbon graphite, with no barrier": [0.42, 8.8, 190, 3000, 28000, 120000, 120000], "atoms a nm² in a cycle with longer doses of Mo(CO)6": {"200 °C, where a longer dose's amounts are still changing": {"times as long": [1, 10, 100], "Mo": [18, 12, 21]}}, "still_changing_in_the_last_cycle": "200 to 225 and 275 to 500 °C", "earlier_cycles_that_did_grow_where_the_last_doesn't,_if_ten_or_more": {"100 °C": 65}, "C left in broken ligands by its first dose": [2.3, 5.3, 5.3, 5.4, 5.5, 5.3, 5.1], "at_100_°C_where_the_cycles_give_no_growth": {"left_on_each_nm2": {"N*": 14, "O*": 5.1, "C2*": 3.0, "H*": 0.2}}}, "RPBE": {"outcomes": {"50 to 200 °C": "no growth of Mo, with solid Mo2C favoured", "225 °C": "no growth of Mo, with solid Mo2C favoured; the precursor by itself deposits more if its residues can form Mo2C", "250 to 275 °C": "unlimited growth, with solid Mo2C favoured; the precursor by itself deposits more if its residues can form Mo2C", "300 to 650 °C": "unlimited growth, with solid Mo2C favoured"}, "°C": [100, 150, 200, 250, 300, 350, 400], "Mo in a cycle": [0, 0.02, 0.071, 0.27, 0.66, 3.9, 25], "Mo from the precursor alone, with no sink for its carbon": [0, 0.0063, 0.07, 0.17, 1.1, 5.0, 22], "the same if its residues can form solids": [0, 0.01, 0.11, 0.48, 0.17, 0.1, 0.28], "Mo from the precursor alone, if its residues can form solids, and its carbon graphite, with no barrier": [0, 0.011, 0.12, 0.31, 0.15, 0.098, 0.3], "C left in broken ligands by its first dose": [0.63, 4.9, 4.9, 4.9, 4.9, 4.8, 4.8], "at_225_°C_where_the_cycles_give_no_growth": {"left_on_each_nm2": {"N*": 8.4, "O*": 4.9, "C2*": 2.5, "Mo*": 0.67}, "most_limiting_step": "Mo(CO)3* → Mo(CO)2* + CO*, in the dose and purge of Mo(CO)6. Its barrier on the bare face is 0.96 eV. Made ten times faster both ways, it raises the growth a few cycles later from 0.12 to 0.61, the most of 18 tried that pile up no residue. Over the last 20 of 200 more cycles the mean growth is 0.41 with that haste, and 0.11 without."}}, "rev-vdW-DF2, if every adsorbate crowds every other": {"50 °C": "no growth of Mo, with solid MoC favoured", "75 °C": "no growth of Mo, with solid MoN favoured", "100 to 125 °C": "no growth of Mo, with solid C favoured; the precursor by itself deposits more if its residues can form Mo2C", "150 to 175 °C": "no growth of Mo, with solid MoC favoured; the precursor by itself deposits more if its residues can form Mo2C", "200 °C": "growth, with solid MoC favoured; the deposit rises steeply with a longer dose of Mo(CO)6, to several layers; the precursor by itself deposits more if its residues can form Mo2C", "225 to 650 °C": "unlimited growth, with solid MoC favoured; the precursor by itself deposits more if its residues can form Mo2C"}}, "one_simulated_cycle": {"about": "Cycle 100 of rev-vdW-DF2's simulation at 125 °C, on each nm². Only the largest amounts are given.", "doses": [{"dose": "Mo(CO)6", "gases_given_off_less_taken_up": {"CO(g)": 2.2, "Mo(CO)6(g)": -0.37, "H2(g)": 0.024, "N2(g)": 0.0099}, "left_after_its_purge": {"N*": 14, "O*": 5.1, "C2*": 3.1, "H*": 0.12, "Mo*": 0.084}}, {"dose": "NH3", "gases_given_off_less_taken_up": {"H2(g)": 0.11, "NH3(g)": -0.09, "N2(g)": 0.035}, "left_after_its_purge": {"N*": 14, "O*": 5.1, "C2*": 3.1, "H*": 0.17, "Mo*": 0.084}}]}, "simulated_window_up_to_400_°C": {"rev-vdW-DF2": "none", "r²SCAN+rVV10": "none", "optB88-vdW": "none", "RPBE": "none", "agreement": "No functional has one.", "rev-vdW-DF2, if every adsorbate crowds every other": "none", "self-limited growth, without the window's other conditions": {"rev-vdW-DF2": "none", "r²SCAN+rVV10": "none", "optB88-vdW": "200 °C", "RPBE": "none"}}}